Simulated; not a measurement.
{"formula": "ScGe2", "space_group": "Cmcm", "property": "shifts of the vibrations at Γ with pressure", "method": {"name": "harmonic modes at Γ, from force constants by perturbation theory in r²SCAN, in cells with 2% less and more volume, with the shape and atoms relaxed", "program": "The DFT code, with our own scripts for the modes and their slopes", "known_error": "In our only test on a metal, Sb, the slope was nearly twice the measured one, while in 14 insulators without moments, half of 62 measured slopes, all under 10 cm⁻¹ per GPa, were met within 0.4."}, "notes": ["A Grüneisen parameter is −d ln ν/d ln V, and a slope is that times the frequency over the bulk modulus, both at zero pressure and 0 K.", "In our tests, two codes' Grüneisen parameters differed by up to 0.15 for lines above 170 cm⁻¹, and mostly by up to 0.4 for those from 90 to 150, and none under 90 was compared. For a line near 90 cm⁻¹ that pressure softens fast, they were −5.9 and −4.4.", "The k-points can move a metal's low modes far: in our tests a denser mesh raised one by half in one metal, and made a large imaginary one real in another."], "caution": "Some of these results are doubtful; see the notes after them.", "structure": {"cell": {"a": 3.862, "b": 15.099, "c": 3.786}, "sites": [["Sc", "4c", 0, 0.103, 0.25], ["Ge", "4c", 0, 0.4444, 0.25], ["Ge", "4c", 0, 0.7482, 0.25]], "relaxed_in": "r²SCAN", "starting_structure": "a calculated one from the Materials Project"}, "values": {"highest_mode_slope_cm-1_per_GPa": 4.8, "highest_mode_gruneisen_parameter": 1.49, "least_gruneisen_parameter_of_modes_from_50_cm-1": 1.01, "modes": [{"frequency_cm-1": 87, "symmetry": "B1u", "allowed_in": "infrared", "gruneisen_parameter": 2.1, "slope_cm-1_per_GPa": 2.2, "kinetic_energy_and_motion": "Ge 91%"}, {"frequency_cm-1": 88, "symmetry": "B3u", "allowed_in": "infrared", "gruneisen_parameter": 1.5, "slope_cm-1_per_GPa": 1.6, "kinetic_energy_and_motion": "Ge 92%"}, {"frequency_cm-1": 109, "symmetry": "Ag", "allowed_in": "Raman", "gruneisen_parameter": 2.6, "slope_cm-1_per_GPa": 3.4, "kinetic_energy_and_motion": "Ge 100%"}, {"frequency_cm-1": 112, "symmetry": "B2u", "allowed_in": "infrared", "gruneisen_parameter": 1.7, "slope_cm-1_per_GPa": 2.3, "kinetic_energy_and_motion": "Ge 90%"}, {"frequency_cm-1": 115, "symmetry": "B1g", "allowed_in": "Raman", "gruneisen_parameter": 1.5, "slope_cm-1_per_GPa": 2.1, "kinetic_energy_and_motion": "Ge 78%, Sc 22%"}, {"frequency_cm-1": 143, "symmetry": "B1g", "allowed_in": "Raman", "gruneisen_parameter": 1.8, "slope_cm-1_per_GPa": 3.0, "kinetic_energy_and_motion": "Ge 100%; stretches Ge–Ge"}, {"frequency_cm-1": 153, "symmetry": "B3g", "allowed_in": "Raman", "gruneisen_parameter": 1.6, "slope_cm-1_per_GPa": 3.0, "kinetic_energy_and_motion": "Ge 92%; stretches Ge–Ge"}, {"frequency_cm-1": 175, "symmetry": "B3g", "allowed_in": "Raman", "gruneisen_parameter": 1.5, "slope_cm-1_per_GPa": 3.2, "kinetic_energy_and_motion": "Sc 50%, Ge 50%; stretches Ge–Ge"}, {"frequency_cm-1": 182, "symmetry": "Ag", "allowed_in": "Raman", "gruneisen_parameter": 1.01, "slope_cm-1_per_GPa": 2.2, "kinetic_energy_and_motion": "Ge 79%, Sc 21%; stretches Ge–Ge"}, {"frequency_cm-1": 213, "symmetry": "B2u", "allowed_in": "infrared", "gruneisen_parameter": 1.77, "slope_cm-1_per_GPa": 4.5, "kinetic_energy_and_motion": "Sc 66%, Ge 34%"}, {"frequency_cm-1": 232, "symmetry": "Ag", "allowed_in": "Raman", "gruneisen_parameter": 1.84, "slope_cm-1_per_GPa": 5.1, "kinetic_energy_and_motion": "Sc 79%, Ge 21%"}, {"frequency_cm-1": 235, "symmetry": "B1u", "allowed_in": "infrared", "gruneisen_parameter": 1.94, "slope_cm-1_per_GPa": 5.5, "kinetic_energy_and_motion": "Sc 68%, Ge 32%"}, {"frequency_cm-1": 242, "symmetry": "B1g", "allowed_in": "Raman", "gruneisen_parameter": 2.0, "slope_cm-1_per_GPa": 5.8, "kinetic_energy_and_motion": "Sc 78%, Ge 22%"}, {"frequency_cm-1": 269, "symmetry": "B3u", "allowed_in": "infrared", "gruneisen_parameter": 1.77, "slope_cm-1_per_GPa": 5.7, "kinetic_energy_and_motion": "Sc 69%, Ge 31%"}, {"frequency_cm-1": 270, "symmetry": "B3g", "allowed_in": "Raman", "gruneisen_parameter": 1.49, "slope_cm-1_per_GPa": 4.8, "kinetic_energy_and_motion": "Ge 58%, Sc 42%; stretches Ge–Ge"}], "bulk_modulus_GPa": 83, "percent_change_of_axes_for_1_percent_of_volume": {"a": 0.25, "b": 0.53, "c": 0.22}}, "ground_state": {"method": "r²SCAN", "program": "dft", "energy_above_hull_meV_per_atom": 21, "magnetic_order": "none"}, "notes_on_the_results": {"notes": ["If it's really a metal, free electrons largely hide the infrared lines.", "A separate calculation of its harmonic spectrum, by frozen waves, found no imaginary mode at its own wavevectors.", "The remaining notes are on the crystal's structure and ground state.", "An estimate puts this formula's other structure higher. It rests on a stored DFT result in the DFT code's r²SCAN."]}, "run_times": {"this_property": ["r²SCAN relaxation in a fixed cell, 6 runs (6 atoms, 800 k-points): from 8 s (1 step) to 15 s (4 steps) on 16 vCPUs (AMD EPYC), summing to 64 s.", "r²SCAN DFPT Γ-point phonons with their ground state, 3 runs (6 atoms, 800 k-points): 6.8 to 7.0 min each on 16 vCPUs (AMD EPYC), summing to 21 min.", "Together these used 5.8 vCPU-hours."]}}